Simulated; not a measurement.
{"formula": "SnTe5", "space_group": "C2/m", "property": "Mössbauer parameters", "of": {"nucleus": "119Sn"}, "method": {"name": "r²SCAN+rVV10", "program": "dft", "known_error": "In our tests its isomer shifts missed 27 measured ones by 0.12 mm/s on average, and its splittings were typically a quarter off, and too large for tin(II)."}, "notes": ["The parameters are for atoms at rest. Velocities are for the γ ray of 23.87 keV. The splitting has the sign of eQVzz, for the excited level's tabulated quadrupole moment Q of −132 mb (Stone, IAEA, INDC(NDS)-0833, 2021).", "The isomer shift is against CaSnO₃ or SnO₂, from the density at the nucleus by a straight line that is fitted to the measured shifts of 27 sites. How well it ranks similar crystals hasn't been tested.", "Spin–orbit coupling is left out, which can move the gradients at and beside Sn and Te. In our tests it moved some heavy elements' by next to nothing, and Bi's in Bi₂Se₃ by over half."], "caution": "The crystal's structure or ground state is in some doubt; see the notes after the results.", "structure": {"cell": {"a": 13.623, "b": 4.165, "c": 7.114, "beta": 100.37}, "sites": [["Sn", "2a", 0, 0, 0], ["Te", "2d", 0, 0.5, 0.5], ["Te", "4i", 0.1359, 0, 0.3772], ["Te", "4i", 0.3666, 0, 0.1132]], "relaxed_in": "r²SCAN+rVV10", "starting_structure": "a calculated one from the Open Quantum Materials Database"}, "values": {"sites": {"Sn": {"isomer_shift_mm_per_s": 1.89, "quadrupole_splitting_mm_per_s": -0.07, "Vzz_1e21_V_per_m2": 0.89, "asymmetry": 0.21, "Vzz_axis": "at 39° to its shortest bond (to Te)"}}}, "ground_state": {"method": "r²SCAN+rVV10", "program": "dft", "energy_above_hull_meV_per_atom": 60, "magnetic_order": "none"}, "notes_on_the_results": {"notes": ["By Löwdin's projections, Sn's valence shell holds 1.45 s and 2.30 p electrons, of which the p orbital along the axis of Vzz holds 0.75 electrons, and the two across it 0.77 each on average. These counts move charge from anions to cations, so they compare only between sites with like neighbours, and to about 0.03 electron. In our tests an imbalance of under 0.2 electron followed the gradient poorly. In a few test crystals an s electron was worth about +3.6 mm/s of shift, and a p electron −0.4.", "The remaining notes are on the crystal's structure and ground state.", "The crystal's relaxation began in space group P-1 with 6 atoms in the primitive cell, and ended within 0.03 Å of the higher symmetry of space group C2/m.", "Another structure of this formula, one from Alexandria in space group P2/m, lies 17 meV per atom below the crystal."]}, "run_times": {"this_property": ["r²SCAN+rVV10 single point with electric field gradients, 2 runs (6 atoms): 24 s (960 k-points) and 44 s (2,000 k-points) on 16 vCPUs (AMD EPYC).", "r²SCAN+rVV10 single point (6 atoms, 432 k-points): 20 s on 16 vCPUs (AMD EPYC).", "Together these used 23 vCPU-minutes."]}}